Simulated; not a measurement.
{"formula": "Li3SrOsN3", "space_group": "R-3", "property": "relaxed structure and formation energy", "method": {"name": "r²SCAN", "program": "dft", "known_error": "On compounds other than oxides and halides in our tests, it missed measured formation enthalpies by 0.06 eV per atom and volumes by 1.6% on average. Its competing phases and elements may have used any of our builds. Put on one zero, their energies agreed within 0.13 meV per atom in nine of ten, but about one magnetic run in fifty ended in another state."}, "notes": ["A learned potential took the relaxation's first steps, and DFT finished it. No distortion of lower symmetry was looked for, except any that an order of spins or orbitals brings, so the crystal may be unstable against one.", "The values with spin–orbit coupling rest on a further run, with no atom moved and the spins started along c. All the others leave it out.", "The hull is built from a list of measured and predicted phases of these elements, in the same method. Most of those were relaxed by a learned potential and then loosely by DFT, which in a few left the potential's cell as it was.", "In our tests the cohesive energies of 22 transition metals missed by 0.4 eV per atom on average, and a compound carries its elements' errors in proportion.", "The formation energy is relative to bcc Li, fcc Sr (ferromagnetic in r²SCAN, unlike the real metal; the moments lower that metal by about 8 meV per Sr atom), hcp Os and N₂ molecules.", "Our list of phases has no other structure of this formula, so none was compared.", "Its gap is called direct or indirect in the zone of the magnetic cell, which is twice as large as the crystal's primitive cell and folds its bands.", "The magnetic orders were compared without spin–orbit coupling, which is strong on Os, and can change which is lowest.", "r²SCAN can choose the wrong magnetic order, or give one to a crystal that really has none."], "caution": "Some of these results are doubtful; see the notes after them.", "structure": {"cell": {"a": 5.874, "c": 19.557}, "sites": [["Li", "18f", 0.0246, 0.3934, 0.3686], ["Sr", "6c", 0, 0, 0.1624], ["Os", "6c", 0, 0, 0.4387], ["N", "18f", 0.0041, 0.3072, 0.5935]], "relaxed_in": "r²SCAN", "before_relaxation": {"source": "a calculated one, made by putting other elements into a structure from the Materials Project or the Crystallography Open Database and relaxing it with the learned potential PET-OMat", "space_group": "R-3", "cell": {"a": 5.925, "c": 19.441}, "sites": [["Li", "18f", 0.024, 0.3944, 0.3686], ["Sr", "6c", 0, 0, 0.162], ["Os", "6c", 0, 0, 0.4382], ["N", "18f", 0.0064, 0.308, 0.5929]]}}, "values": {"formation_energy_eV_per_atom": -0.547, "energy_above_hull_meV_per_atom": 20, "cohesive_energy_eV_per_atom": 4.17, "band_gap_eV": 0.19, "gap_is_direct": false, "least_direct_gap_eV": 0.32, "density_g_per_cm3": 5.81, "volume_Å3_per_atom": 12.18, "magnetic_order": "antiferromagnetic", "kind_of_order_is_decided_in_this_method": true, "net_moment_μB_per_formula_unit": 0.0, "formation_energy_with_spin_orbit_eV_per_atom": -0.548, "band_gap_with_spin_orbit_eV": 0.16, "dimensions_of_bonding": 3, "is_polar": false, "nearest_neighbours_Å": {"Os–N": 1.9, "Li–N": 1.99, "Sr–N": 2.68}, "neighbours": {"Li": "4 N at 1.99 to 2.25 Å [LiN₄ tetrahedron, uneven bonds, angles 91 to 121°]", "Sr": "6 N (3 at 2.68 and 3 at 2.81 Å) [SrN₆ octahedron, angles 79 to 104°]", "Os": "3 N at 1.90 Å and 1 Os at 2.40 Å [OsN₃, with angles of 110°]", "N": "1 Os at 1.90 Å, 4 Li at 1.99 to 2.25 Å and 2 Sr at 2.68 and 2.81 Å"}, "shortest_distances_of_other_pairs_Å": {"Li–Li": 2.39, "Li–Os": 2.63, "Li–Sr": 3.16, "Sr–Sr": 3.4, "Sr–Os": 3.57}, "lowest_mixture_of_other_formulas": [{"formula": "Li6OsN4", "space_group": "P4_2/nmc", "share_of_atoms": 0.688, "formation_energy_eV_per_atom": -0.513, "structure_is_from": "the Materials Project"}, {"formula": "Sr3OsN3", "space_group": "P6_3/m", "share_of_atoms": 0.292, "formation_energy_eV_per_atom": -0.736, "structure_is_from": "the Materials Project"}, {"formula": "Os", "share_of_atoms": 0.021}], "energy_above_that_mixture_meV_per_atom": 20}, "notes_on_the_results": {"notes": ["Through its 4 N, Li shares edges with 3 Li, 2 Sr and 1 Os, and corners with 6 Li (Li–N–Li 93 to 125°), 4 Sr and 2 Os. Through its 6 N, Sr shares edges with 6 Li and 3 Sr, and corners with 12 Li and 6 Os. Through its 3 N, Os shares edges with 3 Li, and corners with 6 Li and 6 Sr.", "Spin–orbit coupling changes the gap by at most a third, and on average narrows the direct gaps by under a third of the least one, so the bands are taken not to be inverted by it.", "Calculated moments can open a gap as narrow as this crystal's in one that is really a metal, as r²SCAN's do in TaSe₂, though a real gap may also be wider."]}, "run_times": {"relaxation_and_ground_state": ["r²SCAN single point, 4 runs (16 atoms): from 7 s (100 k-points, light settings) to 13 s (4×4×4 k-mesh, spin-polarised) on 4 vCPUs (Intel Xeon), summing to 41 s.", "r²SCAN single point, 9 runs (spin-polarised): from 6 s (16 atoms, 200 k-points) to 37 s (32 atoms, 100 k-points) on 16 vCPUs (Intel Xeon), summing to 2.4 min.", "r²SCAN relaxation, 2 runs (spin-polarised): 6 s (16 atoms, 100 k-points, 6 steps) and 25 s (32 atoms, 54 k-points, 5 steps) on 16 vCPUs.", "r²SCAN single point (16 atoms, 100 k-points, spin-polarised, light settings): 63 s on 4 vCPUs (Intel Xeon).", "r²SCAN single point with band energies, 3 runs (32 atoms, spin-polarised): from 12 s (36 k-points, bands at 14 k-points) to 2.3 min (100 k-points, bands at 200 k-points) on 16 vCPUs, summing to 2.9 min.", "r²SCAN+SOC single point with band energies, 2 runs (32 atoms, 36 k-points): 45 s (bands at 14 k-points) and 61 s (with a search for the band edges over many further k-points) on 16 vCPUs (Intel Xeon).", "Together these used 2.2 vCPU-hours."]}}